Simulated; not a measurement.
{"formula": "WCo2Rh", "space_group": "Cmcm", "property": "electric field gradients and quadrupole couplings", "method": {"name": "r²SCAN", "program": "dft", "known_error": "In our tests on 74 crystals, none a known magnet or with a U, 83 quadrupole couplings lay typically 10% from the measured ones, but small ones can be far off, and in four salts with nearly degenerate d orbitals Fe's Mössbauer splittings were mostly 1.6 to 3 times too large."}, "notes": ["The gradients are for atoms at rest. Vzz is the tensor's principal value of largest size. A coupling is the size of eQVzz/h, for the isotope's tabulated quadrupole moment Q (Stone, IAEA, INDC(NDS)-0833, 2021).", "Spin–orbit coupling is left out, which can move the gradients at and beside W. In our tests it moved some heavy elements' by next to nothing, and Bi's in Bi₂Se₃ by over half.", "We haven't compared a gradient at W with measurement, so the known error doesn't cover it.", "The gradients are those of the magnetic state, whose order, uneven filling of the orbitals or slight distortion can give a site a gradient or an asymmetry that the structure's symmetry forbids. Where it makes a site's atoms differ, the largest is given. An NQR line leaves out the hyperfine field of that order, which would split it.", "The remaining notes are on the crystal's structure and ground state.", "r²SCAN puts the magnetic metals Cr, Fe and Co too low in energy beside many of their compounds, so one that has been made can seem unstable, most of all where that element is among its competing phases.", "r²SCAN can give a metal moments that are too large, or that the real one lacks, and can choose the wrong order."], "caution": "Some of these results are doubtful; see the notes after them.", "values": {"sites": {"W": {"Vzz_1e21_V_per_m2": -8.22, "asymmetry": 0.19}, "Co": {"Vzz_1e21_V_per_m2": 2.34, "asymmetry": 0.99, "isotope": "59Co", "quadrupole_coupling_size_MHz": 23.8, "highest_NQR_line_MHz": 4.56}, "Rh": {"Vzz_1e21_V_per_m2": -2.19, "asymmetry": 0.53}}}, "structure": {"cell": {"a": 5.315, "b": 8.937, "c": 4.208}, "sites": [["W", "4c", 0, 0.1626, 0.25], ["Co", "8g", 0.2436, 0.9209, 0.25], ["Rh", "4c", 0, 0.6616, 0.25]], "relaxed_in": "r²SCAN", "starting_structure": "a calculated one from the Open Quantum Materials Database"}, "ground_state": {"method": "r²SCAN", "program": "dft", "energy_above_hull_meV_per_atom": 64, "magnetic_order": "antiferromagnetic"}, "notes_on_the_results": {"notes": ["By Löwdin's projections, Co's d orbitals hold 7.78 electrons, and dxy + dx²−y² − (dxz + dyz)/2 − dz² is +0.04, with z along the axis of Vzz. These counts move charge from anions to cations, so they compare only between sites with like neighbours, and to about 0.03 electron. A positive imbalance makes Vzz more positive, but uneven p orbitals, which aren't counted, often outweigh it.", "At W and Rh, a coarser mesh of k-points may change the gradient by up to a quarter, or by 0.04 × 10²¹ V/m² where it is small.", "Where the asymmetry is near 1, Vzz's sign and axis say little."]}, "run_times": {"this_property": ["r²SCAN single point with electric field gradients, 2 runs (16 atoms, spin-polarised): 36 s (448 k-points) and 72 s (936 k-points) on 16 vCPUs (AMD EPYC).", "r²SCAN single point (16 atoms, 432 k-points, spin-polarised): 51 s on 16 vCPUs (AMD EPYC).", "Together these used 42 vCPU-minutes."]}}